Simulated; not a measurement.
{"formula": "KMg4(PO4)3", "space_group": "Pnnm", "property": "electric field gradients and quadrupole couplings", "method": {"name": "r²SCAN", "program": "dft", "known_error": "In our tests on 74 crystals, 83 quadrupole couplings of various elements lay typically 10% from the measured ones, and within 25% four times in five, though small ones can be far off."}, "notes": ["The gradients are for atoms at rest. Vzz is the tensor's principal value of largest size. A coupling is the size of eQVzz/h, for the isotope's tabulated quadrupole moment Q (Stone, IAEA, INDC(NDS)-0833, 2021). A site's number counts its element's sites in the structure's order.", "The remaining notes are on the crystal's structure and ground state.", "The gap in r²SCAN is typically 20 to 30% too narrow, by our tests."], "caution": "Some of these results are doubtful; see the notes after them.", "structure": {"cell": {"a": 9.554, "b": 16.392, "c": 6.153}, "sites": [["K", "4g", 0.1979, 0.0358, 0], ["Mg", "4g", 0.0374, 0.5913, 0], ["Mg", "4g", 0.4814, 0.6423, 0], ["Mg", "8h", 0.25, 0.798, 0.2463], ["P", "4g", 0.0436, 0.2222, 0], ["P", "4g", 0.2919, 0.4635, 0], ["P", "4g", 0.4538, 0.166, 0], ["O", "4g", 0.1068, 0.3107, 0], ["O", "4g", 0.1172, 0.7728, 0], ["O", "4g", 0.1329, 0.4791, 0], ["O", "4g", 0.3631, 0.5458, 0], ["O", "4g", 0.3832, 0.2541, 0], ["O", "4g", 0.385, 0.821, 0], ["O", "8h", 0.0924, 0.6214, 0.2968], ["O", "8h", 0.101, 0.1834, 0.2076], ["O", "8h", 0.1629, 0.9104, 0.3028]], "relaxed_in": "r²SCAN", "starting_structure": "a calculated one from the Materials Project"}, "values": {"sites": {"K": {"Vzz_1e21_V_per_m2": 2.57, "asymmetry": 0.57, "isotope": "39K", "quadrupole_coupling_size_MHz": 3.74, "highest_NQR_line_MHz": 1.97}, "Mg1": {"Vzz_1e21_V_per_m2": -1.48, "asymmetry": 0.58, "Vzz_axis": "along c", "isotope": "25Mg", "quadrupole_coupling_size_MHz": 7.12, "highest_NQR_line_MHz": 2.02}, "Mg2": {"Vzz_1e21_V_per_m2": 1.86, "asymmetry": 0.66, "Vzz_axis": "at 90° to its shortest bond (to O)", "isotope": "25Mg", "quadrupole_coupling_size_MHz": 8.97, "highest_NQR_line_MHz": 2.51}, "Mg3": {"Vzz_1e21_V_per_m2": 1.24, "asymmetry": 0.33, "Vzz_axis": "at 83° to its shortest bond (to O)", "isotope": "25Mg", "quadrupole_coupling_size_MHz": 5.99, "highest_NQR_line_MHz": 1.76}, "P1": {"Vzz_1e21_V_per_m2": -2.01, "asymmetry": 0.93}, "P2": {"Vzz_1e21_V_per_m2": -1.46, "asymmetry": 0.67}, "P3": {"Vzz_1e21_V_per_m2": -2.81, "asymmetry": 0.91}, "O1": {"Vzz_1e21_V_per_m2": 7.93, "asymmetry": 0.19, "isotope": "17O", "quadrupole_coupling_size_MHz": 4.91, "highest_NQR_line_MHz": 1.46}, "O2": {"Vzz_1e21_V_per_m2": 9.15, "asymmetry": 0.17, "isotope": "17O", "quadrupole_coupling_size_MHz": 5.66, "highest_NQR_line_MHz": 1.69}, "O3": {"Vzz_1e21_V_per_m2": 8.87, "asymmetry": 0.05, "isotope": "17O", "quadrupole_coupling_size_MHz": 5.49, "highest_NQR_line_MHz": 1.65}, "O4": {"Vzz_1e21_V_per_m2": 9.05, "asymmetry": 0.2, "isotope": "17O", "quadrupole_coupling_size_MHz": 5.6, "highest_NQR_line_MHz": 1.67}, "O5": {"Vzz_1e21_V_per_m2": 9.08, "asymmetry": 0.01, "isotope": "17O", "quadrupole_coupling_size_MHz": 5.62, "highest_NQR_line_MHz": 1.69}, "O6": {"Vzz_1e21_V_per_m2": 9.28, "asymmetry": 0.21, "isotope": "17O", "quadrupole_coupling_size_MHz": 5.74, "highest_NQR_line_MHz": 1.71}, "O7": {"Vzz_1e21_V_per_m2": 9.03, "asymmetry": 0.02, "isotope": "17O", "quadrupole_coupling_size_MHz": 5.59, "highest_NQR_line_MHz": 1.68}, "O8": {"Vzz_1e21_V_per_m2": 8.66, "asymmetry": 0.25, "isotope": "17O", "quadrupole_coupling_size_MHz": 5.36, "highest_NQR_line_MHz": 1.59}, "O9": {"Vzz_1e21_V_per_m2": 8.09, "asymmetry": 0.22, "isotope": "17O", "quadrupole_coupling_size_MHz": 5.01, "highest_NQR_line_MHz": 1.49}}}, "ground_state": {"method": "r²SCAN", "program": "dft", "energy_above_hull_meV_per_atom": 0, "magnetic_order": "none"}, "notes_on_the_results": {"notes": ["Where the asymmetry is near 1, Vzz's sign and axis say little."]}, "run_times": {"this_property": ["r²SCAN single point with electric field gradients (80 atoms, 40 k-points): 42 s on 16 vCPUs (AMD EPYC)."]}}